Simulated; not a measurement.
{"formula": "MgPdP", "space_group": "P-62m", "property": "plasma frequency and Fermi velocity", "method": {"name": "r²SCAN", "program": "The DFT code and BoltzTraP2 26.3.1", "known_error": "In our tests on 28 metals, its plasma frequencies missed the measured ones by 13% in the median and were mostly too high, most of all in the magnets Fe and FeSn, at 1.7 and 2.6 times the measured."}, "notes": ["BoltzTraP2 interpolated the bands from 126 irreducible k-points. The sums over the Fermi surface are at 300 K, without spin–orbit coupling. The plasma frequency is Drude's, unscreened. All electrons are taken to have one mean free path λ, which isn't calculated. Correlations that make electrons heavier are left out."], "values": {"plasma_frequency_eV": 3.69, "rms_fermi_velocity_1e5_m_per_s": 3.75, "resistivity_times_mean_free_path_1e-16_ohm_m2": 15.7, "lowest_plasma_frequency_eV": 3.2, "highest_plasma_frequency_eV": 4.52, "resistivity_times_mean_free_path_along_best_axis_1e-16_ohm_m2": 12.5, "resistivity_times_mean_free_path_along_worst_axis_1e-16_ohm_m2": 17.9}, "structure": {"cell": {"a": 6.505, "c": 3.825}, "sites": [["Mg", "3f", 0.4166, 0, 0], ["Pd", "3g", 0.75, 0, 0.5], ["P", "1a", 0, 0, 0], ["P", "2d", "1/3", "2/3", 0.5]], "relaxed_in": "r²SCAN", "starting_structure": "a calculated one from the Alexandria database"}, "ground_state": {"method": "r²SCAN", "program": "dft", "energy_above_hull_meV_per_atom": 46, "magnetic_order": "none"}, "notes_on_the_results": {"notes": ["The plasma frequency is 3.20 eV in the ab plane and 4.52 along c, with a root mean square of 3.69. On their own k-mesh, these sums have 0.58 states per eV and atom at the Fermi level.", "The resistivity times λ is 17.9 × 10⁻¹⁶ Ω m² in the ab plane and 12.5 along c, with a harmonic mean of 15.7."]}, "run_times": {"this_property": ["r²SCAN single point with band energies, 2 runs (9 atoms, 360 k-points): 15 s (bands at 56 k-points) and 23 s (bands at 126 k-points) on 4 vCPUs (AMD EPYC).", "r²SCAN single point with band energies (9 atoms, 360 k-points, bands at 320 k-points): 18 s on 16 vCPUs (AMD EPYC).", "BoltzTraP2, band interpolation and Boltzmann transport, 2 runs (9 atoms, 4 bands): 4 s (56 irreducible k-points) and 4 s (126 irreducible k-points) on 4 vCPUs (Intel Xeon).", "Together these used 7.9 vCPU-minutes."]}}